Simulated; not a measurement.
{"series": "Wet etching by H₂O₂, as an oxidant, with 2 further water molecules: M(OH)₂ with two M′H₃ groups, one of which leaves", "what_changes": "the elements M and M′", "about": "These values are gathered from the members' own records, and the series may have further members that aren't given here. A pair of members is compared in the methods that have both. The methods disagree on it if two put it in opposite orders, each by more than any stated margin, and it's otherwise too close to tell if one is within that margin. Signs are counted likewise. A percentage is null where the mean size is within the margin. Agreement between methods doesn't show that they're right.", "quantities": [{"quantity": "the free-energy barrier at 25 °C, in kJ/mol, as the largest rise from the separate reactants, their complex or an intermediate", "methods_and_checks": ["Each cluster is a free molecule, whose name gives the bond that breaks after a dash, or as atoms 1 and 2 of its SMILES, and one step's rate isn't a film's etch rate. The functionals' values are def2-TZVPD single points by PySCF 2.15.1, in SMD water unless another continuum is named, on B3LYP-D4's structures, which a learned potential proposed, and with B3LYP-D4's vibrations. Any CCSD(T) is Psi4 1.11's DLPNO, with MP2's correction to the basis limit and ωB97M-V's solvation. The separate reactants are the cluster alone, and the etchant with its waters, each at 1 mol/L but for water, which is pure. Every method's barrier is along the path whose top is the lowest found by ωB97M-V, though it may start from a minimum beside that path, and every method's highest free energy is on that same path, which needn't be the lowest by the other methods. These calculations missed their check against measurements. ωB97M-V's barriers are 13 kJ/mol (17%) off on average for molecules in water, and order 49 of 53 clearly different pairs rightly, but its differences are about as far off as the measured ones are large. Against films' etch rates it's 27 kJ/mol (30%) off for Si, Ge and their compounds, and 44 (54%) too low for metals' oxides. It orders only 24 of 35 clear pairs of films rightly, and wrongly makes nitride faster than silica in dilute HF, and Ge slower than Si in H₂O₂.", "In our oxidations by peroxides, ωB97M-V is on average 14 kJ/mol (about 12% of the barrier) above CCSD(T) at 100 highest saddles whose O–O is over 1.7 Å, by up to 49, but on average level with it at 292 shorter ones. So a barrier with a long O–O is probably too high, and its choice between two mechanisms with unlike O–O lengths is unreliable.", "The products' complex is the lowest oxidised form that was found, which may lie further steps beyond the last saddle."], "members": [{"member": "Si(SiH₃)(OH)₂–SiH₃", "note": "Oxidation in several steps.", "ωB97M-V": 91.8, "PBE0-D3(BJ)": 84.2, "r²SCAN-D4": 69.2, "LC-ωPBE-D3(BJ)": 110.1, "CCSD(T)": 99.5, "ωB97M-V in C-PCM": 97.7}, {"member": "Si(GeH₃)(OH)₂–GeH₃", "note": "Oxidation in several steps. Its record lists a doubt.", "ωB97M-V": 108.2, "LC-ωPBE-D3(BJ)": 114.6, "ωB97M-V in C-PCM": 107.6}, {"member": "Ge(SiH₃)(OH)₂–SiH₃", "note": "Oxidation in several steps.", "ωB97M-V": 93.4, "PBE0-D3(BJ)": 86.1, "r²SCAN-D4": 72.8, "LC-ωPBE-D3(BJ)": 125.7, "ωB97M-V in C-PCM": 93.1}]}, {"quantity": "the path's highest free energy above the separate reactants at 25 °C, in kJ/mol", "methods_and_checks": ["Each cluster is a free molecule, whose name gives the bond that breaks after a dash, or as atoms 1 and 2 of its SMILES, and one step's rate isn't a film's etch rate. The functionals' values are def2-TZVPD single points by PySCF 2.15.1, in SMD water unless another continuum is named, on B3LYP-D4's structures, which a learned potential proposed, and with B3LYP-D4's vibrations. Any CCSD(T) is Psi4 1.11's DLPNO, with MP2's correction to the basis limit and ωB97M-V's solvation. The separate reactants are the cluster alone, and the etchant with its waters, each at 1 mol/L but for water, which is pure. Every method's barrier is along the path whose top is the lowest found by ωB97M-V, though it may start from a minimum beside that path, and every method's highest free energy is on that same path, which needn't be the lowest by the other methods. These calculations missed their check against measurements. ωB97M-V's barriers are 13 kJ/mol (17%) off on average for molecules in water, and order 49 of 53 clearly different pairs rightly, but its differences are about as far off as the measured ones are large. Against films' etch rates it's 27 kJ/mol (30%) off for Si, Ge and their compounds, and 44 (54%) too low for metals' oxides. It orders only 24 of 35 clear pairs of films rightly, and wrongly makes nitride faster than silica in dilute HF, and Ge slower than Si in H₂O₂.", "In our oxidations by peroxides, ωB97M-V is on average 14 kJ/mol (about 12% of the barrier) above CCSD(T) at 100 highest saddles whose O–O is over 1.7 Å, by up to 49, but on average level with it at 292 shorter ones. So a barrier with a long O–O is probably too high, and its choice between two mechanisms with unlike O–O lengths is unreliable.", "The products' complex is the lowest oxidised form that was found, which may lie further steps beyond the last saddle."], "members": [{"member": "Si(SiH₃)(OH)₂–SiH₃", "ωB97M-V": 91.8, "PBE0-D3(BJ)": 84.2, "r²SCAN-D4": 69.2, "LC-ωPBE-D3(BJ)": 110.1, "CCSD(T)": 99.5, "ωB97M-V in C-PCM": 97.7}, {"member": "Si(GeH₃)(OH)₂–GeH₃", "ωB97M-V": 108.2, "LC-ωPBE-D3(BJ)": 114.6, "ωB97M-V in C-PCM": 107.6}, {"member": "Ge(SiH₃)(OH)₂–SiH₃", "ωB97M-V": 93.4, "PBE0-D3(BJ)": 86.1, "r²SCAN-D4": 72.8, "LC-ωPBE-D3(BJ)": 125.7, "ωB97M-V in C-PCM": 93.1}]}, {"quantity": "the free energy of the whole reaction with the neutral reagent, between separate molecules with no explicit water at 25 °C, in kJ/mol", "methods_and_checks": ["Each cluster is a free molecule, whose name gives the bond that breaks after a dash, or as atoms 1 and 2 of its SMILES, and one step's rate isn't a film's etch rate. The functionals' values are def2-TZVPD single points by PySCF 2.15.1, in SMD water unless another continuum is named, on B3LYP-D4's structures, which a learned potential proposed, and with B3LYP-D4's vibrations. Any CCSD(T) is Psi4 1.11's DLPNO, with MP2's correction to the basis limit and ωB97M-V's solvation. The separate reactants are the cluster alone, and the etchant with its waters, each at 1 mol/L but for water, which is pure.", "Against eight measured equilibria, ωB97M-V's net reactions are 28 kJ/mol (109%) too favourable for the four in which HF replaces a borate's OH, and 6 (47%) off on average for the rest."], "members": [{"member": "Si(SiH₃)(OH)₂–SiH₃", "ωB97M-V": -546.1, "PBE0-D3(BJ)": -519.1, "r²SCAN-D4": -534.9, "LC-ωPBE-D3(BJ)": -534.3, "CCSD(T)": -556.0, "ωB97M-V in C-PCM": -548.6}, {"member": "Si(GeH₃)(OH)₂–GeH₃", "ωB97M-V": -470.1, "PBE0-D3(BJ)": -449.2, "r²SCAN-D4": -461.9, "LC-ωPBE-D3(BJ)": -463.4, "CCSD(T)": -476.9, "ωB97M-V in C-PCM": -467.3}, {"member": "Ge(SiH₃)(OH)₂–SiH₃", "ωB97M-V": -456.6, "PBE0-D3(BJ)": -434.8, "r²SCAN-D4": -448.8, "LC-ωPBE-D3(BJ)": -449.6, "CCSD(T)": -465.3, "ωB97M-V in C-PCM": -457.1}], "agreement": {"margin": 4.0, "all methods": {"on_each_member's_sign": {"agree": 3, "disagree": 0}, "on_each_pair's_order": {"agree": 3, "disagree": 0}}, "PBE0-D3(BJ) against ωB97M-V": {"on_each_member's_sign": {"agree": 3, "disagree": 0}, "on_each_pair's_order": {"agree": 3, "disagree": 0}, "mean_difference": 23.2, "mean_absolute_difference_as_percent_of_the_mean_size": 4.7, "mean_absolute_difference_in_changes_between_members_as_percent_of_their_mean_size": 6.8}, "r²SCAN-D4 against ωB97M-V": {"on_each_member's_sign": {"agree": 3, "disagree": 0}, "on_each_pair's_order": {"agree": 3, "disagree": 0}, "mean_difference": 9.07, "mean_absolute_difference_as_percent_of_the_mean_size": 1.8, "mean_absolute_difference_in_changes_between_members_as_percent_of_their_mean_size": 3.8}, "LC-ωPBE-D3(BJ) against ωB97M-V": {"on_each_member's_sign": {"agree": 3, "disagree": 0}, "on_each_pair's_order": {"agree": 3, "disagree": 0}, "mean_difference": 8.5, "mean_absolute_difference_as_percent_of_the_mean_size": 1.7, "mean_absolute_difference_in_changes_between_members_as_percent_of_their_mean_size": 5.7}, "CCSD(T) against ωB97M-V": {"on_each_member's_sign": {"agree": 3, "disagree": 0}, "on_each_pair's_order": {"agree": 3, "disagree": 0}, "mean_difference": -8.47, "mean_absolute_difference_as_percent_of_the_mean_size": 1.7, "mean_absolute_difference_in_changes_between_members_as_percent_of_their_mean_size": 3.5}, "ωB97M-V in C-PCM against ωB97M-V": {"on_each_member's_sign": {"agree": 3, "disagree": 0}, "on_each_pair's_order": {"agree": 3, "disagree": 0}, "mean_difference": -0.0667, "mean_absolute_difference_as_percent_of_the_mean_size": 0.4, "mean_absolute_difference_in_changes_between_members_as_percent_of_their_mean_size": 5.9}}}]}